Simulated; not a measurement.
{"formula": "Cu2GaAlTe4", "space_group": "I-42m", "property": "surface energy and band edges", "of": {"face": "(1 0 1)", "terminations": ["half a plane of Ga, with Te at 0.64 Å beneath it as cut", "half a plane of Ga, with Te at 0.64 Å beneath it as cut"]}, "method": {"name": "r²SCAN+rVV10 on a slab, with HSE06 for the band edges that are marked so", "program": "dft", "known_error": "In our tests on ten faces, ionisation energies were on average 0.4 eV off in HSE06 and 0.8 in r²SCAN, and up to 1.1 and 1.7 too low (MgO), and seven faces' affinities 0.3 and 0.4 eV off on average, and up to 0.9 and 1.2; the surface energy is untested."}, "notes": ["The band edges are the crystal's own, and leave out the face's states in the gap, which either side may hold.", "The cut leaves half of one plane on each side, and a face that ends in a whole plane can have very different values.", "The cut breaks 5.0 Cu–Te (2.55 Å) and 5.0 Ga–Te (2.65 Å) bonds per nm², for the two new faces together.", "The slab's two sides end in the same planes, but their atoms may lie differently, so its energy and stress are their means, and any pair of numbers has one for each.", "The slab is bare and stoichiometric. A learned potential (PET-OMat) chose its cut and starting positions, from which r²SCAN+rVV10 relaxed it, with its middle held. A reconstruction may have been missed.", "The remaining notes are on the crystal's structure and ground state.", "r²SCAN+rVV10 puts Cu's and Ag's filled d levels too high, so such a compound's gap is typically 0.6 to 1.1 eV too narrow, and can close.", "With spin–orbit coupling a gap in r²SCAN+rVV10 is usually too narrow, so it needn't be nearer the real one than the gap without."], "caution": "Some of these results are doubtful; see the notes after them.", "structure": {"cell": {"a": 5.981, "c": 12.055}, "sites": [["Cu", "4d", 0, 0.5, 0.25], ["Ga", "2a", 0, 0, 0], ["Al", "2b", 0, 0, 0.5], ["Te", "8i", 0.2496, 0.2496, 0.3683]], "relaxed_in": "r²SCAN+rVV10", "starting_structure": "a calculated one from the Alexandria database", "slab": {"atoms": 64, "thickness_A": 21.4, "surface_cell": {"a": 7.36, "b": 11.21, "gamma": 102.9}}}, "values": {"mean_surface_energy_J_per_m2": 0.69, "ionisation_energy_eV": [5.09, 5.01], "electron_affinity_eV": [4.57, 4.49], "ionisation_energy_hse06_eV": [5.41, 5.34], "electron_affinity_hse06_eV": [4.34, 4.27], "empty_surface_states_below_conduction_bottom_eV": 0.41, "mean_tensile_surface_stress_averaged_over_directions_N_per_m": 0.8, "outer_atoms_move_out_from_slab_middle_A": [{"Ga": -1.65}, {"Ga": -1.67}]}, "ground_state": {"method": "r²SCAN+rVV10", "program": "dft", "energy_above_hull_meV_per_atom": 9, "magnetic_order": "none"}, "notes_on_the_results": {"notes": ["Relaxing forms new Cu–Ga bonds of 2.54 Å.", "It moves Ga atoms by up to 2.1 Å, so the values are of a face that has rearranged, and may no longer end as it was cut.", "The values leave out spin–orbit coupling, which takes the crystal's gap from 0.52 to 0.36 eV, and can move both band edges.", "Another cut of this face gives 0.74 J/m², as the mean of its two sides.", "Another cut of this face gives 0.73 J/m²."]}, "run_times": {"this_property": ["The learned potential PET-OMat, first guess at the structure, which DFT may not use (8 atoms): 11 s on 4 vCPUs (Intel Xeon).", "The learned potential PET-OMat, screening and relaxations of candidate slabs, 4 runs (at most 128 atoms): from 49 s (1 face) to 6.0 min (13 faces) on 16 vCPUs (AMD EPYC), summing to 8.9 min.", "r²SCAN+rVV10 relaxation in a fixed cell, 12 runs (cell with vacuum): from 17 s (32 atoms, 16 k-points, 2 steps) to 6.0 min (64 atoms, 21 k-points, 6 steps) on 16 vCPUs, summing to 24 min.", "r²SCAN+rVV10 single point, 30 runs: from 11 s (8 atoms, 1,024 k-points) to 9.1 min (64 atoms, 50 k-points, cell with vacuum) on 16 vCPUs, summing to 57 min.", "r²SCAN+rVV10 single point, 5 runs: from 13 s (8 atoms, 128 k-points) to 37 s (8 atoms, 165 k-points) on 4 vCPUs (Intel Xeon), summing to 2.2 min.", "r²SCAN+rVV10 single point with band energies, 3 runs (cell with vacuum): from 45 s (32 atoms, 25 k-points, bands at 28 k-points) to 7.7 min (96 atoms, 9 k-points, bands at 14 k-points) on 16 vCPUs (Intel Xeon), summing to 13 min.", "r²SCAN+rVV10 single point with band energies, 2 runs (8 atoms, bands at 1 k-point): 7 s (75 k-points) and 17 s (5×5×5 k-mesh) on 4 vCPUs (Intel Xeon).", "HSE06 single point with band energies (8 atoms, 75 k-points, bands at 2 k-points): 35 s on 16 vCPUs (AMD EPYC).", "HSE06 single point, 5 runs (cell with vacuum): from 79 s (24 atoms, 9 k-points) to 16 min (48 atoms, 8 k-points) on 16 vCPUs (Intel Xeon), summing to 45 min.", "Together these used 39 vCPU-hours.", "These runs were for 7 cuts of its faces together."]}}